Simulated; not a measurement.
{"formula": "Mg2C3", "space_group": "C2/m", "property": "point defect", "of": {"defect": "N on C's site", "site": ["C", "4i", 0.1957, 0, 0.2386]}, "method": {"name": "DD-RSH-CAM supercell at one k-point, with the atoms held where r²SCAN left them after a search in PBEsol, and corrected for its size", "program": "VASP 6.6.1, with our DFT code for the band gap and the permittivities, and pydefect 0.10.1 for the correction", "known_error": "Seventeen donors' levels were 0.19 eV from measured ones on average, but the six deeper than 0.1 eV were 0.4 off and the worst 1.7."}, "notes": ["Charges from +1 to −1 were calculated, in a supercell of 80 atoms whose images lie 9.6 Å apart. There, at one mean-value k-point, away from Γ, VASP relaxed nine defect structures with PBEsol, and then, with r²SCAN, the best at each charge that the defect held. A relaxation stops, often at its first step in the second functional, once it is predicted to gain under 4 meV more in the first or 8 meV in the second, and that gain is counted. One that runs out of steps may have up to 50 meV left. The size correction (after Kumagai and Oba) uses a static permittivity of 13 to 20 by axis. Of two sites it is on the one that is lowest at a charge of +1, by 1.84 eV in PBEsol. Its other charges were started only there, and on another site its levels may differ.", "VASP then ran DD-RSH-CAM on four of the defect's structures and on the perfect cell, with the atoms held. Those are the states that were stable in r²SCAN or might become so, and the hybrid hasn't tested any other charge. The valence-band top is the perfect cell's highest level, moved by r²SCAN's step from its k-point to the true top, and the gap of 2.6 eV is DD-RSH-CAM's by our DFT code. DD-RSH-CAM's share of exact exchange falls from 100% at short range to 15% at long range, which is the inverse of the crystal's electronic permittivity, and is half way between at 0.4 Å.", "Only the nearest neighbours are listed, so longer bonds may be left out.", "The remaining notes are on the crystal's structure and ground state.", "The gap in r²SCAN is typically 20 to 30% too narrow, by our tests."], "caution": "Some of these results are doubtful; see the notes after them.", "structure": {"cell": {"a": 4.773, "b": 4.678, "c": 5.012, "beta": 104.31}, "sites": [["Mg", "4i", 0.3083, 0, 0.6984], ["C", "2a", 0, 0, 0], ["C", "4i", 0.1957, 0, 0.2386]], "relaxed_in": "r²SCAN", "starting_structure": "a calculated one from the Materials Cloud three-dimensional crystals database, as copied in the data set Massive Atomic Diversity"}, "values": {"host_band_gap_eV": 2.62, "stable_charges": [1, -1], "transition_levels": [{"charges": "+1/-1", "above_valence_band_eV": 2.01, "below_conduction_band_eV": 0.61}]}, "ground_state": {"method": "r²SCAN", "program": "our DFT code", "energy_above_hull_meV_per_atom": 112, "magnetic_order": "none"}, "notes_on_the_results": {"notes": ["As the Fermi level rises through the gap, the defect's charge goes from +1 to −1. (+1/−1) lies 2.01 eV above the valence-band top and 0.61 eV below the conduction-band bottom. It takes more than one electron at once (negative U), and there the charge 0 lies 0.26 eV higher.", "Counting from the valence-band top, the study from r²SCAN's energies, in HSE06's gap of 2.3 eV, has (+1/0) at 1.76 eV; (0/−1) unsettled at 2.12 eV. That puts (+1/0) 0.55 eV below HSE06's conduction-band bottom. That study's energy at a charge of 0 isn't plain r²SCAN's, whose self-interaction tends to spread a carrier. The trapped electron's energy is taken from its orbital, as calculated in the same structure without that carrier. Not all of that study's levels are settled.", "At a charge of +1, it has 1 C at 1.28 Å, where C had 1 C at 1.32 Å. At a charge of −1, it has 1 C at 1.40 Å, where C had 1 C at 1.32 Å, and lies 0.3 Å off the site.", "With self-interaction taken out, the study in r²SCAN traps an electron 0.55 eV from the conduction-band bottom, at a charge of 0. Methods can differ by half an eV or more on such a carrier, even on one structure.", "The remaining notes are on the crystal's structure and ground state.", "Another structure of this formula, one from the Materials Project in space group Pnnm, lies 53 meV per atom below the crystal."]}, "run_times": {"this_property": ["Our DFT code, r²SCAN DFPT permittivity and Born charges with their ground state (5 atoms, 288 k-points, further k-points of its own for the field's response): 10 s on 16 vCPUs (AMD EPYC).", "Our DFT code, RPA@r²SCAN dielectric matrix at one q-point with its ground state (5 atoms, 9 k-points, 487 empty bands, 150 eV screening cutoff): 4 s on 4 vCPUs (AMD EPYC).", "Our DFT code, DD-RSH-CAM single point (5 atoms, 192 k-points): 11 s on 16 vCPUs (AMD EPYC).", "Our DFT code, DD-RSH-CAM's screened stand-in single point with band energies (5 atoms, 192 k-points, bands at 5 k-points): 23 s on 16 vCPUs (AMD EPYC).", "Our DFT code, r²SCAN single point (5 atoms, 192 k-points): 5 s on 4 vCPUs (AMD EPYC).", "Our DFT code, HSE06 single point with band energies (5 atoms, 192 k-points, bands at 5 k-points): 20 s on 16 vCPUs (AMD EPYC).", "Our DFT code, r²SCAN single point with band energies (5 atoms, 405 k-points, bands at 4 k-points): 7 s on 4 vCPUs (AMD EPYC).", "Our DFT code, r²SCAN DFPT Γ-point phonons, permittivity and Born charges with their ground state (5 atoms, 288 k-points, further k-points of its own for the field's response): 14 s on 16 vCPUs (AMD EPYC).", "pydefect, finite-size charge corrections, 13 runs: 2 to 5 s each on 4 vCPUs, summing to 41 s.", "Its runs, timed or not, include those on the perfect crystal, and the semilocal search for the defect's structures."]}}